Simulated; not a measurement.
{"formula": "Ge4Se3S", "space_group": "P-1", "property": "a calculation that gave no result", "of": {"calculation": "a search for hops in a learned potential", "settings": {"ion": "S", "by": "interstitial"}}, "method": {"name": "a search for hops in a learned potential, for the crystal as relaxed in r²SCAN+rVV10", "program": "UPET 0.3.1, and the DFT code"}, "notes": ["The remaining notes are on the crystal's structure and ground state.", "The gap in r²SCAN+rVV10 is typically 20 to 30% too narrow, by our tests."], "structure": {"cell": {"a": 5.877, "b": 5.877, "c": 11.481, "alpha": 101.78, "beta": 102.24, "gamma": 100.62}, "sites": [["Ge", "2i", 0.1279, 0.2457, 0.1247], ["Ge", "2i", 0.2415, 0.6162, 0.6207], ["Ge", "2i", 0.244, 0.8698, 0.3799], ["Ge", "2i", 0.3624, 0.255, 0.8678], ["Se", "2i", 0.2074, 0.6968, 0.1511], ["Se", "2i", 0.2975, 0.8065, 0.8499], ["Se", "2i", 0.3034, 0.2988, 0.3547], ["S", "2i", 0.1889, 0.2113, 0.6501]], "relaxed_in": "r²SCAN+rVV10", "starting_structure": "an ordered model of a disordered alloy, made by putting other elements into a structure from the Materials Project or the Crystallography Open Database and relaxing it with the learned potential PET-OMat"}, "ground_state": {"method": "r²SCAN+rVV10", "program": "dft", "energy_above_hull_meV_per_atom": 31, "magnetic_order": "none"}, "notes_on_the_results": {"notes": ["No barrier is given for interstitial S, since the search in the learned potential failed to reach the saddle of a hop that may decide the barrier, and a second search, in PET-OMat, gave no sound path either. So DFT had no sound path to calculate. The search ran in the learned potential PET-MAD, in a supercell of 64 atoms that repeats every 11.8 Å, with the crystal's lattice held. The interstitial and its saddles were then relaxed again in a cell of 320 atoms (19.0 Å), whose energies are given. The potential has no notion of charge. The interstitial can rest in several forms. Form A is at (0.68, 0.59, 0.04), with 1 Ge at 2.11 Å, 2 more Ge at 2.68 Å and 3 Se at 2.93 to 3.11 Å. Form B, which is 0.01 eV higher, is at (0.61, 0.16, 0.53), with 1 Ge at 2.11 Å, 2 more Ge at 2.60 Å and 2 Se at 2.91 to 3.18 Å. Form C, which is 0.09 eV higher, is at (0.20, 0.12, 0.04), with 1 Ge at 2.11 Å, 2 more Ge at 2.66 Å and 3 Se at 2.92 to 3.12 Å. Form D, which is 0.16 eV higher, is a pair of S atoms 2.04 Å apart that share one S site. Energies are counted from the interstitial's lowest form. The interstitial's lowest hops are one from form B to form D, in which 2 atoms move together, by 1.91 and 0.76 Å, with its saddle at 0.41 eV; one from form A to form A, of 2.12 Å, at 0.51 eV; one from form A to form C, of 2.21 Å, at 0.58 eV; one from form C to form C, of 2.39 Å, at 0.64 eV; one from form A to form C, of 3.57 Å along [110], at 0.68 eV. Of 23 candidate hops, 10 were followed to a saddle, and 1 of those proved to be several hops in a row. As the potential relaxes them, without DFT, the hops that it followed to a saddle cross the crystal along [110] at 0.64 eV, which is at best an upper limit. That figure doesn't count as a value. Halfway along, and roughly relaxed by the potential in the smaller cell, one hop whose saddle wasn't reached lies at 0.24 eV. The search broke down there, so that is no result. Its band had its highest image at 3.62 eV when given up, which is no result either. The search was then repeated with PET-OMat as the potential. As the potential relaxes them, without DFT, the hops that it followed to a saddle cross the crystal along a at 0.49 eV, which is at best an upper limit. That figure doesn't count as a value. Halfway along, and roughly relaxed by the potential in the smaller cell, one hop whose saddle wasn't reached lies at 0.19 eV. The search broke down there, so that is no result. Its band had its highest image at 10.78 eV when given up, which is no result either. Every barrier, place, length and energy here, but the perfect crystal's, comes from structures that the learned potential relaxed and DFT didn't. Fixed settings of the search for hops, unless a run says otherwise: BFGS relaxes the defect's forms to 0.015 eV/Å or for 150 steps, whichever comes first. Each hop is first relaxed halfway along, in up to 5 of the roomiest ways past the atoms in between. Only hops that may bear on a barrier, and a few more, get a band, by one of those ways. Another way gets one only if its middle lies below that band's top, so a lower way can be missed. A band starts with 5 to 9 images between its ends, and has springs of 1 eV/Å² and the improved tangent. FIRE moves it to 0.3 eV/Å or for 25 steps, and then, with its top image climbing and looser limits for the others, to 0.04 eV/Å or for 80 steps. A band that passes a resting place is split there. A top image that hasn't settled is then moved on its own, by BFGS. A hop is given up if its ends relax to other places, if over 0.12 eV/Å is left on its top image, or if an atom jumps over 2.2 Å between images. In a larger cell BFGS relaxes each form and saddle to 0.01 eV/Å or for 110 steps, with a saddle kept from moving along its band. Any band still running 120 minutes into the search is stopped, and so is any relaxation at 180 minutes. Within one search, any second potential only recalculates the energies, with no atom moved, and its figures aren't given here."]}, "run_times": {"this_calculation": ["The learned potential PET-MAD, relaxations and nudged elastic bands for an interstitial's hops, then single points of the smaller cell in PET-OMat (65 atoms, at least 10 paths, minima and saddles relaxed again with 321 atoms): 54 min on 16 vCPUs (AMD EPYC).", "The learned potential PET-OMat, relaxations and nudged elastic bands for an interstitial's hops, then single points of the smaller cell in PET-MAD (65 atoms, at least 12 paths, minima and saddles relaxed again with 321 atoms): 62 min on 16 vCPUs (Intel Xeon).", "Together these used 31 vCPU-hours."]}}